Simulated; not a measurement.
{"formula": "Ni3MoTe4", "space_group": "P-43m", "property": "electric field gradients and quadrupole couplings", "method": {"name": "r²SCAN", "program": "our DFT code", "known_error": "In our tests on 74 crystals, none a known magnet or with a U, 83 quadrupole couplings lay typically 10% from the measured ones, but small ones can be far off, and in four salts with nearly degenerate d orbitals Fe's Mössbauer splittings were mostly 1.6 to 3 times too large."}, "notes": ["The gradients are for atoms at rest. Vzz is the tensor's principal value of largest size. A coupling is the size of eQVzz/h, for the isotope's tabulated quadrupole moment Q (Stone, IAEA, INDC(NDS)-0833, 2021).", "Spin–orbit coupling is left out, which can move the gradients at and beside Te. In our tests it moved some heavy elements' by next to nothing, and Bi's in Bi₂Se₃ by over half.", "The gradient at Ni is less sure than the known error says. In our repeats of gradients over 0.3 × 10²¹ V/m² that passed our other checks, our DFT code's and VASP's sizes differed by over a quarter at 17 of 48 sites of Ni and 12 of 44 of Ir, against 4% of all others.", "The gradients are those of the magnetic state, whose order, uneven filling of the orbitals or slight distortion can give a site a gradient or an asymmetry that the structure's symmetry forbids. Where it makes a site's atoms differ, the largest is given. An NQR line leaves out the hyperfine field of that order, which would split it."], "caution": "Some of these results are doubtful; see the notes after them.", "structure": {"cell": {"a": 5.742}, "sites": [["Ni", "3c", 0, 0.5, 0.5], ["Mo", "1b", 0.5, 0.5, 0.5], ["Te", "4e", 0.2405, 0.2405, 0.2405]], "relaxed_in": "r²SCAN", "starting_structure": "a calculated one, made by putting other elements into a structure from the Materials Project or the Crystallography Open Database and relaxing it with the learned potential PET-OMat"}, "values": {"sites": {"Ni": {"Vzz_1e21_V_per_m2": -0.13, "asymmetry": 0.0, "Vzz_axis": "along ⟨100⟩", "isotope": "61Ni", "quadrupole_coupling_size_MHz": 0.517, "highest_NQR_line_MHz": 0.258}, "Mo": {"Vzz_1e21_V_per_m2": 0.0}, "Te": {"Vzz_1e21_V_per_m2": -11.9, "asymmetry": 0.0}}}, "ground_state": {"method": "r²SCAN", "program": "our DFT code", "energy_above_hull_meV_per_atom": 42, "magnetic_order": "ferromagnetic"}, "notes_on_the_results": {"notes": ["At Ni, a coarser mesh of k-points changes the gradient by 9%.", "Among the atoms of Ni, Vzz lies along 3 different directions.", "By Löwdin's projections, Ni's d orbitals hold 8.92 electrons, and dxy + dx²−y² − (dxz + dyz)/2 − dz² is +0.11, with z along the axis of Vzz. These counts move charge from anions to cations, so they compare only between sites with like neighbours, and to about 0.03 electron. A positive imbalance makes Vzz more positive, but uneven p orbitals, which aren't counted, often outweigh it.", "At Te, a coarser mesh of k-points may change the gradient by up to a quarter, or by 0.04 × 10²¹ V/m² where it is small.", "The remaining notes are on the crystal's structure and ground state.", "DFT often gives a metal weak moments that the real one lacks, so this one's may not be real."]}, "run_times": {"this_property": ["Our DFT code, r²SCAN single point with electric field gradients, 2 runs (8 atoms, spin-polarised): 34 s (11×11×11 k-mesh) and 47 s (2,000 k-points) on 16 vCPUs (AMD EPYC).", "Our DFT code, r²SCAN single point (8 atoms, 432 k-points, spin-polarised): 71 s on 4 vCPUs (AMD EPYC).", "Together these used 26 vCPU-minutes."]}}